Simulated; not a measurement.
{"formula": "Mg5Se4S", "space_group": "Immm", "property": "point defect", "of": {"defect": "interstitial S"}, "method": {"name": "r²SCAN supercell at one k-point, searched from several starting structures in PBEsol, corrected for its size, and set against HSE06's band edges", "program": "VASP 6.6.1, with our DFT code for the band edges and the permittivity, and pydefect 0.10.1 for the correction"}, "notes": ["Charges from +2 to −2 were calculated, in a supercell of 60 atoms whose images lie 11.5 Å apart. There, at one mean-value k-point, away from Γ, VASP relaxed 16 defect structures with PBEsol, and then, with r²SCAN, the best at each charge that the defect held. A relaxation stops, often at its first step in the second functional, once it is predicted to gain under 4 meV more in the first or 8 meV in the second, and that gain is counted. One that runs out of steps may have up to 50 meV left. The size correction (after Kumagai and Oba) uses a static permittivity of 16.7 to 18.6 by axis.", "Aligned by the mean electrostatic potential, HSE06's valence-band top lies 0.33 eV below r²SCAN's, and its conduction-band bottom 0.10 eV below r²SCAN's, whose gap is 2.47 eV with the supercell's settings. Unless it is said below, a deep level stays put while those edges move, so its depth changes by that edge's shift.", "The remaining notes are on the crystal's structure and ground state.", "The gap in r²SCAN is typically 20 to 30% too narrow, by our tests."], "caution": "Some of these results are doubtful; see the notes after them.", "structure": {"cell": {"a": 3.83, "b": 5.422, "c": 19.167}, "sites": [["Mg", "2a", 0, 0, 0], ["Mg", "4i", 0, 0, 0.2016], ["Mg", "4i", 0, 0, 0.4055], ["Se", "4j", 0.5, 0, 0.0991], ["Se", "4j", 0.5, 0, 0.302], ["S", "2d", 0.5, 0, 0.5]], "relaxed_in": "r²SCAN", "starting_structure": "a calculated one from the Alexandria database"}, "values": {"host_band_gap_eV": 2.69, "stable_charges": [1, 0], "transition_levels": [{"charges": "+1/0", "above_valence_band_eV": 0.2, "below_conduction_band_eV": 2.5}], "formation_energy_with_fermi_level_at_valence_band_top_eV": {"+2": 1.9, "+1": 1.68, "0": 1.87, "-1": 5.4, "-2": 7.77}, "formation_energy_with_fermi_level_in_mid_gap_eV": 1.87, "growth_for_these_energies": {"favours_the_defect": "most", "chemical_potentials_from_elements_at_0_K_eV": {"S": -0.44}, "in_equilibrium_with": ["the phases into which the crystal would decompose, in its place", "solid MgS from the Materials Project", "solid MgSe from the Materials Project", "solid MgSe₂ from the Materials Project"]}, "opposite_growth": {"chemical_potentials_from_elements_at_0_K_eV": {"S": -3.35}, "in_equilibrium_with": ["the phases into which the crystal would decompose, in its place", "elemental Mg", "solid MgS from the Materials Project"], "adds_to_formation_energy_eV": 2.91}, "unpaired_electrons": {"+1": 1, "0": 0}, "capture_of_a_carrier": {"charge_before": 1, "captures": "electron", "zero_phonon_line_eV": 2.5, "relaxation_energy_eV": 0.43, "mean_phonon_energy_meV": 34, "huang_rhys_factor": 12.7, "classical_barrier_to_nonradiative_capture_eV": 2.45, "emission_peak_if_radiative_eV": 2.06, "emission_width_at_300_K_eV": 0.38}}, "ground_state": {"method": "r²SCAN", "program": "our DFT code", "energy_above_hull_meV_per_atom": 17, "magnetic_order": "none"}, "notes_on_the_results": {"notes": ["No negative state was found to be stable in the gap (though the crossing (0/−2) lies only 0.26 eV inside the conduction band).", "At a charge of 0, it has 1 S at 2.00 Å and 1 Mg at 2.43 Å, and one S atom has moved 1.0 Å away from it. At a charge of +1, with one unpaired electron and 83% of the atoms' spin on two S and four Se, it has 1 S at 1.98 Å, and one S atom has moved 1.0 Å away from it.", "At a charge of +2 it or the atoms near it can rearrange, but the best such structure that was found misses being stable by 0.23 eV where it comes nearest: it has 1 S at 1.98 Å, and one S atom has moved 1.0 Å away from it.", "These energies put the crystal 17 meV per atom above its competing phases of other formulas, which is within the functional's error, so it is taken as level with them, which narrows the chemical potentials' range or fixes them. From its element at 0 K, whatever else that would form, it costs 0.44 eV less.", "At a charge of +1 the defect can capture an electron from the conduction-band bottom, which frees 2.50 eV. The atoms then move, by 2.1 amu^½ Å in mass-weighted distance, and give 0.43 eV to phonons, so the emission peaks at 2.06 eV. Of that relaxation, 0.20 eV is the correction for the cell's size, mostly for the ions' polarisation beyond it. The motion and its forces are only those within the cell. By the forces that set off that motion, the phonons' mean energy is 34 meV, and so the Huang–Rhys factor is 13. That makes the band 0.29 eV wide at half its height in the cold, and 0.38 eV at 300 K. The two states' parabolas cross 2.4 eV up, which is the classical barrier to capture without light. Any error in HSE06's gap passes into these energies. Stiff modes rule the phonons' mean energy, so the Huang–Rhys factor is a lower bound. In our tests in GaN, this method's emission peaks were 0.15 to 0.9 eV too low.", "The level (+1/0) lies inside r²SCAN's own valence band, and would leave the gap if it moved with that edge to HSE06's. Each charge's spin was chosen at a k-point that splits degenerate levels, and in PBEsol unless another came close there, so a higher one may be the true one. Only its likeliest places were calculated, so a lower one may have been missed. Only the nearest neighbours are listed, so longer bonds may be left out. HSE06 often makes so wide a gap too narrow, by a few tenths of an eV or, in the widest, by over 2 eV, so levels may lie further from one edge or both than is given, and one just inside the true gap may be missed. The edges' error also passes into the formation energies of charged states, and of those with a shallow or localised carrier."], "on_the_method": {"known_error": "This sort of defect wasn't checked systematically, but donors' levels deeper than 0.1 eV were 0.4 eV from measured ones on average, and anion vacancies' 0.6 eV; formation energies were 0.5 eV off for Schottky and Frenkel pairs, nearly all in halides, and a like calculation of neutral oxygen vacancies was 0.8 eV off."}}, "run_times": {"this_property": ["Our DFT code, r²SCAN single point (10 atoms, 48 k-points): 8 s on 4 vCPUs (AMD EPYC).", "Our DFT code, HSE06 single point with band energies (10 atoms, 64 k-points, bands at 1 k-point): 61 s on 16 vCPUs (AMD EPYC).", "Our DFT code, r²SCAN single point with band energies (10 atoms, 144 k-points, bands at 4 k-points): 11 s on 4 vCPUs (AMD EPYC).", "Our DFT code, r²SCAN DFPT Γ-point phonons, permittivity and Born charges with their ground state (10 atoms, 80 k-points, further k-points of its own for the field's response): 34 s on 16 vCPUs (AMD EPYC).", "pydefect, finite-size charge corrections, 16 runs: 2 to 3 s each on 4 vCPUs (AMD EPYC), summing to 34 s.", "Its runs, timed or not, include those on the perfect crystal, and any on an element, but not those behind its hull of competing phases."]}}